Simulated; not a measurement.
{"formula": "Li4Be3(AsO4)3Cl", "space_group": "P-43n", "property": "Bader charges", "method": {"name": "r²SCAN, with Bader's analysis of the density", "program": "our DFT code", "known_error": "In our tests on over 100 crystals, our DFT code's and VASP's mean charges of an element differed by 0.01 e in the median, and by about 0.3 e at most, in perchlorates, where our DFT code's match a calculation with all the electrons."}, "notes": ["A Bader charge is not an oxidation state: in a salt it's usually smaller, and in an alloy it also counts how the atoms share the space.", "Our own script averages the atoms' charges, and gives any maximum of the density on a bond between two like atoms of a non-metal or metalloid to those atoms.", "The remaining notes are on the crystal's structure and ground state.", "The gap in r²SCAN is typically 20 to 30% too narrow, by our tests."], "structure": {"cell": {"a": 8.226}, "sites": [["Li", "8e", 0.171, 0.171, 0.171], ["Be", "6c", 0.25, 0.5, 0], ["As", "6d", 0.25, 0, 0.5], ["O", "24i", 0.0948, 0.3588, 0.6356], ["Cl", "2a", 0, 0, 0]], "relaxed_in": "r²SCAN", "starting_structure": "a measured one from the Crystallography Open Database"}, "values": {"mean_charges_e": {"Li": 0.91, "Be": 1.77, "As": 2.87, "O": -1.39, "Cl": -0.89}, "mean_basin_volumes_Å3": {"Li": 3.3, "Be": 1.4, "As": 7.6, "O": 16.4, "Cl": 41.2}}, "ground_state": {"method": "r²SCAN", "program": "our DFT code", "energy_above_hull_meV_per_atom": 0, "magnetic_order": "none"}, "run_times": {"this_property": ["Our DFT code, r²SCAN single point with Bader charges (46 atoms, 5×5×5 k-mesh): 23 s on 16 vCPUs (AMD EPYC)."]}}